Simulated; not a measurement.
{"formula": "Na2ThPuF8", "space_group": "I-4m2", "property": "relaxed structure and formation energy", "method": {"name": "r²SCAN+U (U = 1 eV on Pu)", "program": "dft", "known_error": "On 18 oxides and halides of Np and Pu in our tests, each left out of the fit of its elements' energies, it missed measured formation enthalpies by 0.04 eV per atom on average, but, partly against estimated enthalpies, it put some halides 0.05 to 0.27 too low."}, "notes": ["A learned potential took the relaxation's first steps, and DFT finished it. No distortion of lower symmetry was looked for, except any that an order of spins or orbitals brings, so the crystal may be unstable against one.", "The values with spin–orbit coupling rest on a further run, with no atom moved and the spins started along c. All the others leave it out.", "The hull is built from a list of measured and predicted phases of these elements, in the same method. Most of those were relaxed by a learned potential and then loosely by DFT, which in a few left the potential's cell as it was.", "The energies of the metals with a U, and of O₂, F₂ and Cl₂, each have a shift that is fitted to measured formation enthalpies.", "The density takes Pu's mass number as 244.", "A label such as Na1 counts that element's sites, in the structure's order.", "The formation energy is relative to bcc Na, fcc Th, Pu's fitted energy and F₂'s fitted energy.", "Our list of phases has no other structure of this formula, so none was compared.", "The moments on plutonium are the spins alone, without the orbital moment, which opposes the spin and is usually as large or larger. The real moments on plutonium, and their order, may be quite different, or they may vanish. With five 5f electrons plutonium's real moment is about 1 μB at most, and with six it is zero, so a larger spin here doesn't mean a larger real moment.", "Thorium and plutonium have no stable isotopes, so this crystal is radioactive.", "The formation energy isn't corrected for spin–orbit coupling.", "In our tests on NpO₂ and PuO₂, the gap in r²SCAN+U was 0.9 to 1.4 eV too narrow (against the measured gaps in McCleskey et al., J. Appl. Phys. 113, 013515, 2013).", "With spin–orbit coupling a gap in r²SCAN+U is usually too narrow, so it needn't be nearer the real one than the gap without.", "r²SCAN+U can choose the wrong magnetic order, or give one to a crystal that really has none."], "caution": "Some of these results are doubtful; see the notes after them.", "values": {"formation_energy_eV_per_atom": -3.785, "energy_above_hull_meV_per_atom": 43, "band_gap_eV": 0.12, "gap_is_direct": false, "least_direct_gap_eV": 0.15, "density_g_per_cm3": 6.24, "volume_Å3_per_atom": 14.94, "magnetic_order": "ferromagnetic", "kind_of_order_is_decided_in_this_method": false, "net_moment_μB_per_formula_unit": 6.0, "band_gap_with_spin_orbit_eV": 0.0, "dimensions_of_bonding": 3, "is_polar": false, "nearest_neighbours_Å": {"Th–F": 2.35, "Na–F": 2.46, "Pu–F": 2.5}, "neighbours": {"Na1": "8 F at 2.46 Å [NaF₈ cube]", "Na2": "8 F at 2.46 Å [NaF₈ cube]", "Th": "8 F at 2.35 Å [ThF₈ cube]", "Pu": "8 F at 2.50 Å [PuF₈ cube]", "F": "1 Th at 2.35 Å, 2 Na at 2.46 Å and 1 Pu at 2.50 Å"}, "shortest_distances_of_other_pairs_Å": {"Na–Th": 3.98, "Na–Pu": 3.98, "Na–Na": 3.99, "Th–Pu": 3.99}, "lowest_mixture_of_other_formulas": [{"formula": "Na2ThF6", "space_group": "P321", "share_of_atoms": 0.75, "formation_energy_eV_per_atom": -3.85, "structure_is_from": "the Materials Project"}, {"formula": "PuF3", "space_group": "P6_3cm", "share_of_atoms": 0.222, "formation_energy_eV_per_atom": -4.229, "structure_is_by_analogy": true}, {"formula": "Pu", "share_of_atoms": 0.028}], "energy_above_that_mixture_meV_per_atom": 43}, "structure": {"cell": {"a": 5.625, "c": 11.332}, "sites": [["Na", "2a", 0, 0, 0], ["Na", "2c", 0, 0.5, 0.25], ["Th", "2b", 0, 0, 0.5], ["Pu", "2d", 0, 0.5, 0.75], ["F", "16j", 0.2386, 0.2437, 0.3806]], "relaxed_in": "r²SCAN+U (U = 1 eV on Pu)", "before_relaxation": {"source": "a calculated one from the Alexandria database", "space_group": "I-4m2", "cell": {"a": 5.694, "c": 11.373}, "sites": [["Na", "2a", 0, 0, 0], ["Na", "2c", 0, 0.5, 0.25], ["Th", "2b", 0, 0, 0.5], ["Pu", "2d", 0, 0.5, 0.75], ["F", "16j", 0.2401, 0.2402, 0.3795]]}}, "notes_on_the_results": {"notes": ["Through its 8 F, each Na shares edges with 4 Na, 4 Th and 4 Pu. Through its 8 F, Th shares edges with 8 Na and 4 Pu. Through its 8 F, Pu shares edges with 8 Na and 4 Th.", "The lowest calculated mixture of competing phases rests on the fitted energy of Pu, with which that metal's compounds can be off by 1 eV for each of its atoms. Alloys and other metal-rich compounds of Pu are left out in r²SCAN+U, and one of them might lower the mixture.", "The magnetic order is undecided, since the lowest states are too close to rank with confidence.", "The gap depends on the order: in r²SCAN+U and on the same k-points, another state, with opposed spins and no net moment, has a gap that is 0.13 eV wider.", "Occupations of the f shells' natural orbitals, out of 1 for each spin, with U = 1 eV on Pu: Pu, majority 1.00 × 2, 0.99, 0.96 × 2, 0.93, 0.03 and minority 0.03, 0.01 × 6. These 5f orbitals are found without spin–orbit coupling, which would mix them, so the real states are combinations of them.", "The electrons with a U may settle in several states, and this is the lowest that a search found in this cell.", "The band gap is indirect, from the zone-boundary point k = (0, 0, 1) to Γ. Both edges of the gap belong to the majority spin. The least direct gap within one spin lies at Γ. Here k is in the reciprocal axes of the conventional cell.", "With spin–orbit coupling it has no gap, as the valence and conduction bands, of both spins together, overlap by at least 0.02 eV."]}, "run_times": {"relaxation_and_ground_state": ["The learned potential PET-OMat, first guess at the structure, which DFT may not use (12 atoms): 8 s on 4 vCPUs (AMD EPYC).", "r²SCAN+U single point, 9 runs (spin-polarised): from 17 s (12 atoms, 32 k-points, light settings) to 1.9 min (12 atoms, 256 k-points) on 4 vCPUs (Intel Xeon), summing to 6.8 min.", "r²SCAN+U single point, 3 runs (24 atoms, spin-polarised): from 17 s (64 k-points, light settings) to 47 s (100 k-points) on 16 vCPUs (Intel Xeon), summing to 90 s.", "r²SCAN+U search for the lowest filling of the orbitals, 2 runs (12 atoms, 16 k-points, spin-polarised, light settings): 14 to 16 s each on 4 vCPUs (Intel Xeon).", "r²SCAN+U relaxation (12 atoms, 200 k-points, spin-polarised, 6 steps): 84 s on 16 vCPUs (Intel Xeon).", "r²SCAN+U single point with band energies (12 atoms, 200 k-points, bands at 70 k-points, spin-polarised): 55 s on 16 vCPUs (Intel Xeon).", "r²SCAN+U single point with band energies, 2 runs (12 atoms, spin-polarised): 56 s (75 k-points, bands at 10 k-points) and 61 s (200 k-points, bands at 13 k-points) on 4 vCPUs (Intel Xeon).", "r²SCAN+U+SOC single point with band energies (12 atoms, 75 k-points, bands at 10 k-points): 62 s on 16 vCPUs (Intel Xeon).", "Together these used 1.9 vCPU-hours."]}}